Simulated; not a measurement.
{"formula": "Mg", "space_group": "P6_3/mmc", "property": "the elastic constants, and the bulk, shear and Young's moduli, in a hybrid", "method": {"name": "small strains in a hybrid, starting from the crystal as relaxed in B3LYP", "program": "dft", "run_in": "B3LYP", "as_run": ["The DFT code strained the relaxed crystal in B3LYP. Its stresses are corrected for a coarse k-mesh by runs of r²SCAN. r²SCAN has next to no gap there, so that correction is rough. With unscreened exchange a metal's shear constants may be further off."], "in_general": "The crystal is strained slightly along each independent direction, in the hybrid that relaxed it and its own magnetic order. Each cell's atoms are relaxed on a coarse k-mesh, and r²SCAN's change of stress on a fine one corrects for that, except in a magnetic or correlated insulator, or where a strain nearly closes r²SCAN's gap. The moduli are Hill's means at 0 K. The DFT code relaxes the crystal and each strained cell's atoms, and gives the stresses. Our own scripts combine them and fit the constants."}, "caution": "Some of these results are doubtful; see the notes after them.", "values": {"bulk_modulus_in_GPa": 35, "shear_modulus_in_GPa": 20, "Young's_modulus_in_GPa": 50}, "structure": {"cell": {"a": 3.222, "c": 5.11}, "sites": [["Mg", "2c", "1/3", "2/3", 0.25]], "relaxed_in": "B3LYP", "starting_structure": "a measured one from the Crystallography Open Database"}, "notes_on_the_results": {"notes": ["The DFT code strained the relaxed crystal in B3LYP. Its stresses are corrected for a coarse k-mesh by runs of r²SCAN. r²SCAN has next to no gap there, so that correction is rough. With unscreened exchange a metal's shear constants may be further off.", "Elastic constants in GPa (atoms relaxed under strains of about 2%, x along a and y in the plane of a and b): C₁₁ = 57.2, C₁₂ = 21.0, C₁₃ = 22.5, C₃₃ = 66.0, C₄₄ = 21.1.", "A polycrystal, by Hill's mean: bulk modulus 34.6 GPa, shear modulus 19.6 GPa, Young's modulus 49.5 GPa, Poisson's ratio 0.26.", "With 1,764 k-points on the coarse mesh in place of 1,152, the bulk and shear moduli are 34.9 and 19.1 GPa, and single strains' stiffnesses move by up to 8%.", "Held at the hybrid's lattice and not its own, and with its atoms relaxed, r²SCAN gives a bulk modulus of 37.2 GPa and a shear modulus of 21.5 GPa."], "on_the_method": {"caveats": ["With 1,764 k-points on the coarse mesh in place of 1,152, the bulk and shear moduli are 34.9 and 19.1 GPa, and single strains' stiffnesses move by up to 8%."]}}, "run_times": {"this_calculation": ["r²SCAN relaxation in a fixed cell for the elastic constants, 5 runs (2 atoms, 10,000 k-points): from 3 s (1 step) to 19 s (3 steps) on 16 vCPUs (AMD EPYC), summing to 46 s.", "B3LYP relaxation in a fixed cell for the elastic constants, 4 runs (2 atoms, 1,152 k-points): from 9 s (1 step) to 66 s (3 steps) on 16 vCPUs (AMD EPYC), summing to 2.6 min.", "r²SCAN single point for the elastic constants, 10 runs (2 atoms): from 1 s (1,152 k-points) to 6 s (1,764 k-points) on 4 vCPUs, summing to 32 s.", "r²SCAN single point for the elastic constants, 2 runs (2 atoms, 10,000 k-points): 5 to 9 s each on 16 vCPUs (AMD EPYC).", "B3LYP single point for the elastic constants, 4 runs (2 atoms, 1,764 k-points): 21 to 70 s each on 16 vCPUs (Intel Xeon), summing to 3.0 min.", "Together these used 1.8 vCPU-hours."]}}